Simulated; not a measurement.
{"formula": "Eu5Ru2O12", "space_group": "C2/m", "property": "magnetic ground state among collinear orders", "method": {"name": "r²SCAN", "program": "dft", "known_error": "On compounds whose moments are Eu's in our tests, it told rightly whether a magnet has a net moment or is an antiferromagnet in 40 of 65, gave a net moment to 25 of the 51 antiferromagnets, and gave moments to all 6 that have no magnetic order. Its competing phases and elements may have used one too. Put on one zero, their energies agreed within 0.13 meV per atom in nine of ten, but about one magnetic run in fifty ended in another state."}, "notes": ["The moments are spins alone, and a site's is that within a sphere whose radius is about 0.4 of its atom's shortest bond. That holds only a third to three quarters of a 4d or 5d ion's spin.", "A label such as Eu1 counts that element's sites, in the structure's order.", "r²SCAN puts Eu's filled 4f levels too high, which narrows the gap of a compound of divalent Eu or closes it, and its volume can be 5% too small. It also binds trivalent Eu too weakly, by about 0.6 eV for each Eu atom beyond its usual error, in our test against measurement.", "Beside the open 4f shell of trivalent Ce, Eu or Yb, the gap in r²SCAN usually opens at the 4f levels, and was 4 to 8 times too narrow in our tests on five oxides."], "caution": "Some of these results are doubtful; see the notes after them.", "values": {"magnetic_order": "antiferromagnetic", "kind_of_order_is_decided_in_this_method": true, "net_moment_μB_per_formula_unit": 0.0, "site_moments_μB": {"Eu1": [6.0, -6.0], "Eu2": [5.96, -5.96], "Eu3": [5.99, -5.99], "Ru": [1.28, -1.28], "O1": [0.19, -0.19], "O3": [0.07, -0.07], "O4": [0.13, -0.13]}, "list_of_orders": [{"order": "the ground state's order (spins opposed in none of the Ru–Ru pairs at 2.74 Å, all at 3.09 Å, all of the Eu2–Eu3 pairs at 3.58 Å, none of the Eu1–Eu2 pairs at 3.67 Å and none of the Eu3–Ru pairs at 3.97 Å)", "energy_meV_per_magnetic_atom": -0.4}, {"order": "parallel spins", "energy_meV_per_magnetic_atom": 0}, {"order": "spins opposed in none of the Ru–Ru pairs at 2.74 Å, all at 3.09 Å, none of the Eu2–Eu3 pairs at 3.58 Å, all of the Eu1–Eu2 pairs at 3.67 Å and none of the Eu3–Ru pairs at 3.97 Å", "energy_meV_per_magnetic_atom": 1.1}, {"order": "Eu opposed to Ru (spins opposed in none of the Ru–Ru pairs at 2.74 Å, none at 3.09 Å, none of the Eu2–Eu3 pairs at 3.58 Å, none of the Eu1–Eu2 pairs at 3.67 Å and all of the Eu3–Ru pairs at 3.97 Å)", "energy_meV_per_magnetic_atom": 18.6}, {"order": "spins opposed in all of the Ru–Ru pairs at 2.74 Å, all at 3.09 Å, none of the Eu2–Eu3 pairs at 3.58 Å, none of the Eu1–Eu2 pairs at 3.67 Å and half of the Eu3–Ru pairs at 3.97 Å", "energy_meV_per_magnetic_atom": 27}]}, "structure": {"cell": {"a": 12.561, "b": 5.849, "c": 7.495, "beta": 107.53}, "sites": [["Eu", "2a", 0, 0, 0], ["Eu", "4i", 0.3061, 0, 0.1427], ["Eu", "4i", 0.3112, 0, 0.6693], ["Ru", "4h", 0, 0.2357, 0.5], ["O", "4i", 0.0006, 0, 0.6878], ["O", "4i", 0.4993, 0, 0.3248], ["O", "8j", 0.1542, 0.2503, 0.0761], ["O", "8j", 0.1605, 0.2573, 0.5797]], "relaxed_in": "r²SCAN", "starting_structure": "a calculated one from the Open Quantum Materials Database"}, "ground_state": {"method": "r²SCAN", "program": "dft", "energy_above_hull_meV_per_atom": 0}, "notes_on_the_results": {"notes": ["By their coarse meshes of k-points, the list's energies can be several meV off.", "Its Eu has a moment of about 6 μB, which marks it as trivalent, or nearly so. The real trivalent ion has no moment in its ground state, since its orbital moment, which is left out here, cancels its spin. r²SCAN also puts its one empty majority-spin 4f level at or just above the Fermi level, which closes any real gap or makes it far too narrow.", "Ru spins are parallel out to 2.76 Å, and opposed in all of the Ru–Ru pairs at 3.09 Å. Eu spins are opposed in all of the Eu2–Eu3 pairs at 3.57 Å and in half of the Eu2–Eu2 pairs at 3.65 Å.", "This is the lowest state found from 53 collinear starts. The list's distances and energies, per Eu or Ru atom, are from rougher runs with fewer k-points, on the structure relaxed from parallel spins. With the two compared states relaxed and with the full k-points, this state lies 1.7 meV per Eu or Ru atom below parallel spins. The list leaves out further states, from +1.1 up.", "In its magnetic order, a distortion strains the crystal by up to 0.7% and shifts atoms by up to 0.03 Å, which is averaged out in the structure that is given. Before that averaging, Eu3 has 7 O at 2.33 to 2.47 Å.", "The ground state leaves out spin–orbit coupling, which is strong on Ru, and can change or remove the moments, and with them the order and any gap."]}}